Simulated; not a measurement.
{"formula": "GeSiS3", "space_group": "P2_1/c", "property": "pair of antisites", "of": {"defect": "Ge and Si on each other's sites", "charge": 0}, "method": {"name": "r²SCAN+rVV10 supercell, relaxed in a fixed cell", "program": "dft", "known_error": "It wasn't checked against measurement; in our tests larger cells changed it by up to 0.52 eV, and may change it by more where the two atoms aren't neighbours or leave their sites."}, "notes": ["Two nearby atoms of unlike elements, from among Ge and Si, were exchanged in a supercell of 60 atoms that repeats every 10.5 Å, and all atoms were relaxed in the fixed cell.", "Only the neutral defect was calculated, though in a crystal with a gap a charged one may cost less.", "The remaining notes are on the crystal's structure and ground state.", "The gap in r²SCAN+rVV10 is typically 20 to 30% too narrow, by our tests."], "structure": {"cell": {"a": 7.05, "b": 10.491, "c": 6.562, "beta": 107.14}, "sites": [["Ge", "4e", 0.1244, 0.0429, 0.2774], ["Si", "4e", 0.3083, 0.7245, 0.4861], ["S", "4e", 0.0492, 0.664, 0.9], ["S", "4e", 0.2169, 0.5296, 0.4398], ["S", "4e", 0.5084, 0.7355, 0.8039]], "relaxed_in": "r²SCAN+rVV10", "starting_structure": "a calculated one from the Alexandria database"}, "values": {"energy_to_exchange_two_nearby_atoms_eV": 1.58}, "ground_state": {"method": "r²SCAN+rVV10", "program": "dft", "energy_above_hull_meV_per_atom": 26, "magnetic_order": "none"}, "notes_on_the_results": {"notes": ["The cheapest pair is Ge–Si (3.58 Å), whose exchange takes 1.58 eV.", "The mean distance to the atoms that were nearest to each site goes from 2.48 to 2.36 Å with Si on Ge's site (3 S, which end at 2.31 to 2.47 Å) and from 2.13 to 2.22 Å with Ge on Si's site (4 S).", "The crystal's gap in r²SCAN+rVV10 is 2.33 eV, and the swap leaves no level deep in it, and no free electrons or holes. Its filled levels lie up to about 0.2 eV above the valence band.", "A learned potential (PET-OMat) gave DFT its first guesses, and found no other low minimum by pushing the atoms around this pair, leaving aside any in which it goes back. Also relaxed: Ge–Si (3.70 Å), 0.01 eV higher; Ge–Si (3.83 Å), 0.02 eV higher."]}, "run_times": {"this_property": ["The learned potential PET-OMat, relaxations of a supercell with an antisite pair (60 atoms, 3 defect positions): 26 s on 16 vCPUs (AMD EPYC).", "r²SCAN+rVV10 relaxation in a fixed cell, 4 runs (60 atoms, 6 k-points): from 14 s (5 steps) to 42 s (6 steps) on 16 vCPUs, summing to 1.7 min.", "r²SCAN+rVV10 single point, 9 runs (60 atoms): from 19 s (18 k-points) to 54 s (6 k-points, spin-polarised) on 16 vCPUs, summing to 4.9 min.", "r²SCAN+rVV10 single point, 2 runs (20 atoms): 7 s (18 k-points) and 43 s (54 k-points) on 4 vCPUs.", "Together these used 1.9 vCPU-hours.", "Its runs, timed or not, include those on the perfect crystal."]}}